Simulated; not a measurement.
{"formula": "CuSbTe3", "space_group": "P2_1/m", "property": "Mössbauer parameters", "of": {"nucleus": "121Sb"}, "method": {"name": "r²SCAN+rVV10", "program": "dft", "known_error": "In our tests its isomer shifts missed 16 measured ones by 0.5 mm/s on average, and its quadrupole couplings missed 83 measured ones of various elements, three of them Sb's, by 10% in the median."}, "notes": ["The parameters are for atoms at rest. Velocities are for the γ ray of 37.13 keV. The coupling is eQVzz, for the ground level's tabulated quadrupole moment Q of −543 mb (Stone, IAEA, INDC(NDS)-0833, 2021).", "The isomer shift is against InSb, from the density at the nucleus by a straight line that is fitted to the measured shifts of 16 sites. In our tests that line put InSb itself at +0.47 mm/s, and not at zero. How well it ranks similar crystals hasn't been tested.", "Spin–orbit coupling is left out, which can move the gradients at and beside Sb and Te. In our tests it moved some heavy elements' by next to nothing, and Bi's in Bi₂Se₃ by over half."], "caution": "The crystal's structure or ground state is in some doubt; see the notes after the results.", "structure": {"cell": {"a": 7.529, "b": 3.99, "c": 9.499, "beta": 93.05}, "sites": [["Cu", "2e", 0.141, 0.25, 0.0909], ["Sb", "2e", 0.5766, 0.25, 0.319], ["Te", "2e", 0.0362, 0.25, 0.8129], ["Te", "2e", 0.2622, 0.25, 0.4855], ["Te", "2e", 0.6354, 0.25, 0.9032]], "relaxed_in": "r²SCAN+rVV10", "starting_structure": "a calculated one from the Alexandria database"}, "values": {"sites": {"Sb": {"isomer_shift_mm_per_s": -5.14, "quadrupole_coupling_mm_per_s": 5.11, "Vzz_1e21_V_per_m2": -11.7, "asymmetry": 0.5, "Vzz_axis": "at 18° to its shortest bond (to Te)"}}}, "ground_state": {"method": "r²SCAN+rVV10", "program": "dft", "energy_above_hull_meV_per_atom": 89, "magnetic_order": "none"}, "notes_on_the_results": {"notes": ["By Löwdin's projections, Sb's valence shell holds 1.91 s and 2.84 p electrons, of which the p orbital along the axis of Vzz holds 1.03 electrons, and the two across it 0.91 each on average. These counts move charge from anions to cations, so they compare only between sites with like neighbours, and to about 0.03 electron. In our tests an imbalance of under 0.2 electron followed the gradient poorly. In a few test crystals an s electron was worth about −19 mm/s of shift, and a p electron +1.", "The remaining notes are on the crystal's structure and ground state.", "Started from a learned potential's guess instead, DFT relaxes the crystal into another form, with space group P2_1/m and 28.09 Å³ per atom, which is 21 meV per atom lower, and which the energy above the hull doesn't count."]}, "run_times": {"this_property": ["r²SCAN+rVV10 single point with electric field gradients, 2 runs (10 atoms): 23 s (1,386 k-points) and 39 s (660 k-points) on 16 vCPUs.", "r²SCAN+rVV10 single point (10 atoms, 320 k-points): 13 s on 16 vCPUs (AMD EPYC).", "Together these used 20 vCPU-minutes."]}}